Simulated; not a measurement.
{"material": "Hf₃Rh₅ on AlN(000-1)", "family": "contacts to nitride semiconductors", "design": {"semiconductor": "AlN", "face": "(000-1)", "contact": "Hf3Rh5"}, "name": "Hf₃Rh₅ on AlN(000-1)", "semiconductor": "AlN", "semiconductor_face": "(000-1)", "contact": "Hf3Rh5", "contact_structure": "relaxed from COD 1523697", "contact_space_group": "Pbam", "spin": "none, so any magnetic order is left out", "terminating_element": null, "segregated_element": null, "method": "Periodic cells of alternating semiconductor and contact, each with two interfaces and its own orientation of the contact, which takes the strain. The learned potential PET-MAD chose each cell's endings and arrangement. Our DFT code then relaxed all but the semiconductor's middle in r²SCAN (PAW, 480 eV). A barrier joins r²SCAN's Fermi level to the bulk's HSE06 band edges through the electrostatic potential in that middle, with spin–orbit coupling in the valence edge. It is the named face's, and the interface energy is the mean of that face's and the opposite one's. The interface energy is against the bulk semiconductor and the strained contact, whose strain energy is the learned potential's, at the chemical potentials given, which are in the middle of any range that is left free, and against the pure element for any added atoms. That with no reservoir has each cell at the potentials that favour it least, of those that the two crystals allow. A relaxation has settled once its forces are under 0.12 eV/Å and the next step promises under 0.03 eV, or once they are under 0.35 eV/Å and two steps have gained under 0.03 eV.", "check_against_measurements": {"summary": "This method failed its comparison with measurements on such contacts. Against published electron barriers of 13 contacts on GaN and AlN, it was 1.16 eV off (root mean square), though studies of n-type and p-type layers differ by more than that among themselves. Within one study, the difference between two contacts was 1.00 eV off, which is worse than the 0.42 eV of predicting none. AlGaN₂, BN, most compounds and interface energies are unchecked. That comparison came before the search was made to favour stoichiometric faces, and a rerun of most of its cases was still worse than predicting none. The calculated gaps of GaN and AlN are 3.15 and 5.61 eV, against a measured 3.43 (Liu et al., MRS Proceedings) and 6.02 (Physical Review B 82, 075208, 2010). So these values are this method's, and aren't known to be a real contact's.", "properties": {}}, "notes": ["with one cell, the barrier is that of the arrangement found, and another search could give a different one", "on this polar face the barrier is rough, as the potential's slope in the semiconductor's middle is followed in a straight line to the face", "every interface is clean and at 0 K; the search lets the outer 3 to 4 Å of each crystal mix, which for a reactive metal can take up most or all of the contact, as that may be only 11 Å thick", "the search is short and can miss the lowest arrangement, and the barriers have no image lowering or band bending", "the k-mesh is shifted to leave out the zone's centre, so states at a band's very edge aren't sampled; a negative barrier means that the Fermi level lies in the band, and its size is rough", "VASP supplied the band edges' small steps from the k-mesh to the true extrema, and the spin–orbit shift", "in choosing the cells, any more or less N than a stoichiometric face has was priced at whichever end of the semiconductor's range of chemical potentials favours it least", "the search could add or remove outer atoms, so the element that meets the contact needn't be the one that usually ends this face"], "electron_barrier_eV": 2.37, "hole_barrier_eV": 3.24, "hse06_band_gap_eV": 5.61, "interface_energy_J_per_m2": 2.25, "interface_energy_with_no_reservoir_J_per_m2": 2.4, "values_are": "means over the cells", "cells_without_a_result": 0, "barrier_standard_error_eV": 0.27, "barrier_standard_error_is": "from the 0.27 eV by which such a contact's cells usually scatter", "chemical_potentials_against_the_elements_eV": {"Al": -1.63, "N": -1.63, "Hf": -1.26, "Rh": -0.76}, "cells": [{"contact_face": "(010)", "contact_strains_percent": [-2.9, -3.6], "area_angstrom2": 66.8, "formula": "Al72Hf37N72Rh60", "electron_barrier_eV": 2.37, "hole_barrier_eV": 3.24, "interface_energy_J_per_m2": 2.25, "rough_electron_barrier_at_the_opposite_face_eV": 2.8, "k_mesh": [6, 2, 1], "largest_force_eV_per_angstrom": 0.053, "relaxation_settled": true, "thickest_mixed_layer_angstrom": 0.0, "contact_atoms": 97, "contact_atoms_over_3.6_angstrom_from_the_semiconductors": 79, "structure_from_the_learned_potential": {"lattice_angstrom": [[4.659, 2.69, 0.0], [-6.212, 10.759, 0.0], [1.091, 0.348, 45.913]], "species": ["Rh", "Hf", "Hf", "Rh", "Hf", "Rh", "Rh", "Rh", "Rh", "Hf", "Hf", "Hf", "Rh", "Rh", "Rh", "Rh", "Rh", "Rh", "Al", "Al", "Al", "Al", "Al", "Al", "Al", "Al", "N", "N", "N", "N", "N", "N", "N", "N", "Al", "Al", "Al", "Al", "Al", "Al", "Al", "Al", "N", "N", "N", "N", "N", "N", "N", "N", "Al", "Al", "Al", "Al", "Al", "Al", "Al", "Al", "N", "N", "N", "N", "N", "N", "N", "N", "Al", "Al", "Al", "Al", "Al", "Al", "Al", "Al", "N", "N", "N", "N", "N", "N", "N", "N", "Al", "Al", "Al", "Al", "Al", "Al", "Al", "Al", "N", "N", "N", "N", "N", "N", "N", "N", "Al", "Al", "Al", "Al", "Al", "Al", "Al", "Al", "N", "N", "N", "N", "N", "N", "N", "N", "Al", "Al", "Al", "Al", "Al", "Al", "Al", "Al", "N", "N", "N", "N", "N", "N", "N", "N", "Al", "Al", "Al", "Al", "Al", "Al", "Al", "Al", "N", "N", "N", "N", "N", "N", "N", "N", "Al", "Al", "Al", "Al", "Al", "Al", "Al", "Al", "N", "N", "N", "N", "N", "N", "N", "N", "Hf", "Rh", "Hf", "Hf", "Hf", "Hf", "Rh", "Rh", "Rh", "Rh", "Rh", "Hf", "Hf", "Rh", "Rh", "Rh", "Hf", "Hf", "Hf", "Rh", "Rh", "Rh", "Rh", "Rh", "Rh", "Hf", "Hf", "Hf", "Rh", "Rh", "Rh", "Hf", "Hf", "Hf", "Rh", "Rh", "Rh", "Rh", "Rh", "Rh", "Hf", "Hf", "Hf", "Rh", "Rh", "Rh", "Rh", "Rh", "Rh", "Hf", "Hf", "Hf", "Rh", "Rh", "Rh", "Hf", "Hf", "Hf", "Rh", "Rh", "Rh", "Rh", "Rh", "Rh", "Hf", "Hf", "Hf", "Rh", "Rh", "Rh", "Rh", "Rh", "Rh", "Hf", "Hf", "Hf", "Rh", "Rh", "Rh"], "cartesian_positions_angstrom": [[3.178, 1.843, -15.096], [-1.261, 4.116, -14.952], [-3.281, 7.615, -14.951], [-0.94, 8.973, -14.946], [0.853, 0.499, -14.992], [1.082, 5.471, -14.943], [-0.529, 11.676, -13.775], [3.628, 4.473, -13.771], [-3.073, 5.405, -13.486], [-2.768, 10.38, -13.383], [1.39, 3.179, -13.379], [-0.698, 6.774, -13.213], [-0.837, 4.204, -12.35], [-2.992, 7.941, -12.35], [3.526, 2.038, -12.322], [1.22, 0.706, -12.314], [-0.576, 9.25, -12.24], [1.504, 5.645, -12.234], [-3.062, 5.404, -10.524], [-3.111, 10.836, -10.296], [1.62, 2.645, -10.294], [-1.512, 2.676, -10.251], [-4.65, 8.109, -10.25], [-1.589, 8.082, -10.238], [-0.009, 5.342, -10.236], [0.009, 0.005, -10.151], [1.559, 6.302, -9.762], [0.028, 8.956, -9.761], [-1.56, 6.272, -9.702], [0.047, 3.541, -9.658], [-3.121, 9.027, -9.658], [3.108, 3.604, -9.628], [-1.536, 11.648, -9.63], [-4.651, 11.659, -9.575], [1.554, 6.284, -7.792], [0.008, 8.963, -7.792], [-1.564, 6.271, -7.781], [-3.112, 8.982, -7.738], [0.011, 3.573, -7.738], [3.099, 3.588, -7.714], [-1.555, 11.65, -7.714], [1.556, 0.898, -7.685], [0.004, 5.383, -7.215], [-1.547, 8.071, -7.214], [1.548, 8.065, -7.207], [-1.562, 2.702, -7.185], [0.006, 10.745, -7.185], [4.654, 2.686, -7.152], [1.554, 2.694, -7.141], [-3.102, 10.757, -7.141], [-4.653, 8.061, -5.266], [-3.102, 10.756, -5.244], [1.551, 8.068, -5.28], [-1.548, 8.066, -5.284], [3.101, 5.388, -5.266], [0.0, 5.384, -5.284], [-0.002, -0.002, -5.248], [1.552, 2.694, -5.244], [-1.546, 11.651, -4.683], [1.553, 0.896, -4.679], [-0.001, 8.96, -4.693], [-3.101, 8.958, -4.69], [1.548, 6.278, -4.693], [-1.555, 6.274, -4.702], [3.106, 3.594, -4.683], [-0.005, 3.594, -4.69], [-1.553, 11.656, -2.781], [1.553, 0.897, -2.781], [0.0, 8.966, -2.781], [-3.106, 8.966, -2.781], [1.553, 6.276, -2.781], [-1.553, 6.276, -2.781], [3.106, 3.586, -2.781], [0.0, 3.586, -2.781], [-4.659, 8.069, -2.193], [-3.106, 10.759, -2.193], [1.553, 8.069, -2.193], [-1.553, 8.069, -2.193], [3.106, 5.38, -2.193], [0.0, 5.38, -2.193], [0.0, 0.0, -2.193], [1.553, 2.69, -2.193], [-4.659, 8.069, -0.294], [-3.106, 10.759, -0.294], [1.553, 8.069, -0.294], [-1.553, 8.069, -0.294], [3.106, 5.38, -0.294], [0.0, 5.38, -0.294], [0.0, 0.0, -0.294], [1.553, 2.69, -0.294], [-1.553, 11.656, 0.294], [1.553, 0.897, 0.294], [0.0, 8.966, 0.294], [-3.106, 8.966, 0.294], [1.553, 6.276, 0.294], [-1.553, 6.276, 0.294], [3.106, 3.586, 0.294], [0.0, 3.586, 0.294], [-1.553, 11.656, 2.193], [1.553, 0.897, 2.193], [0.0, 8.966, 2.193], [-3.106, 8.966, 2.193], [1.553, 6.276, 2.193], [-1.553, 6.276, 2.193], [3.106, 3.586, 2.193], [0.0, 3.586, 2.193], [-4.659, 8.069, 2.781], [-3.106, 10.759, 2.781], [1.553, 8.069, 2.781], [-1.553, 8.069, 2.781], [3.106, 5.38, 2.781], [0.0, 5.38, 2.781], [0.0, 0.0, 2.781], [1.553, 2.69, 2.781], [-4.654, 8.058, 4.669], [-3.096, 10.752, 4.662], [1.551, 8.066, 4.689], [-1.551, 8.058, 4.677], [3.099, 5.388, 4.671], [-0.005, 5.386, 4.682], [0.003, 0.005, 4.66], [1.554, 2.703, 4.662], [-1.543, 11.657, 5.257], [1.564, 0.905, 5.238], [-0.008, 8.958, 5.301], [-3.104, 8.955, 5.28], [1.547, 6.273, 5.31], [-1.559, 6.272, 5.317], [3.11, 3.594, 5.271], [-0.007, 3.59, 5.278], [1.584, 0.921, 7.092], [3.121, 3.613, 7.149], [-1.526, 11.663, 7.127], [-0.023, 3.595, 7.158], [-3.104, 8.938, 7.16], [-0.017, 8.944, 7.197], [1.538, 6.272, 7.214], [-1.57, 6.265, 7.225], [-3.089, 10.76, 7.702], [0.05, 0.027, 7.707], [1.555, 2.707, 7.73], [-1.552, 2.69, 7.816], [-0.014, 5.355, 7.836], [1.528, 8.066, 7.836], [-0.01, 10.747, 7.784], [-1.573, 8.062, 7.855], [-3.049, 10.738, 9.538], [0.154, 0.094, 9.548], [1.546, 2.758, 9.575], [0.002, 5.327, 9.736], [-0.049, 10.743, 9.664], [3.088, 5.353, 9.727], [1.503, 8.031, 9.742], [-1.613, 8.058, 9.767], [1.542, 6.235, 10.278], [-1.565, 11.755, 10.209], [3.186, 3.516, 10.212], [1.703, 0.975, 10.276], [-1.573, 6.237, 10.338], [-3.204, 9.013, 10.282], [0.003, 3.492, 10.404], [-0.058, 8.98, 10.372], [-2.993, 12.633, 11.648], [1.239, 6.579, 12.398], [0.112, 2.676, 12.469], [-3.887, 9.5, 12.282], [-1.429, 5.906, 12.422], [0.009, 8.849, 12.547], [2.649, 3.926, 13.188], [-1.616, 10.872, 13.021], [-2.315, 8.049, 13.623], [-4.159, 11.872, 13.9], [0.246, 4.666, 14.184], [-1.546, 13.114, 14.405], [2.505, 6.45, 14.7], [-3.285, 6.005, 14.947], [-4.533, 8.626, 15.22], [-0.433, 1.964, 15.4], [1.848, 3.154, 15.758], [-0.556, 6.818, 15.587], [-2.389, 10.202, 15.575], [1.755, 5.511, 16.951], [-0.295, 9.168, 16.936], [-2.319, 12.707, 16.89], [-0.517, 4.246, 16.964], [-2.59, 7.824, 16.901], [-4.6, 11.346, 16.851], [-0.609, 1.728, 18.082], [-2.727, 5.335, 17.892], [-4.79, 8.946, 17.996], [1.789, 3.1, 18.503], [-0.314, 6.734, 18.38], [-2.379, 10.318, 18.422], [-0.122, 4.465, 19.684], [-2.197, 8.012, 19.668], [-4.251, 11.579, 19.704], [2.216, 5.807, 19.672], [0.136, 9.363, 19.674], [-1.917, 12.936, 19.724], [0.075, 2.164, 20.914], [-2.009, 5.743, 20.91], [-4.066, 9.305, 20.932], [2.486, 3.558, 21.34], [0.413, 7.143, 21.331], [-1.644, 10.699, 21.343], [0.288, 4.679, 22.441], [-1.778, 8.252, 22.443], [-3.84, 11.845, 22.434], [-2.037, 3.329, 22.546], [-4.106, 6.911, 22.554], [-6.174, 10.504, 22.559], [0.162, 2.205, 23.648], [-1.911, 5.787, 23.647], [-3.981, 9.379, 23.656], [2.401, 3.498, 24.071], [0.332, 7.084, 24.07], [-1.74, 10.672, 24.078], [2.212, 5.778, 25.306], [0.141, 9.365, 25.308], [-1.928, 12.956, 25.31], [-0.119, 4.436, 25.308], [-2.19, 8.02, 25.307], [-4.258, 11.612, 25.315], [-0.568, 1.789, 26.548], [-2.636, 5.371, 26.546], [-4.707, 8.957, 26.547], [1.67, 3.08, 26.968], [-0.393, 6.667, 26.958], [-2.469, 10.248, 26.968], [1.803, 5.555, 28.078], [-0.262, 9.13, 28.078], [-2.355, 12.711, 28.056], [-0.528, 4.216, 28.165], [-2.584, 7.777, 28.164], [-4.686, 11.362, 28.182], [-0.671, 1.764, 29.292], [-2.724, 5.324, 29.283], [-4.78, 8.882, 29.291], [1.736, 3.166, 29.689], [-0.295, 6.726, 29.684], [-2.364, 10.265, 29.689]]}, "structure_relaxed_in_r2scan": {"lattice_angstrom": [[4.659, 2.69, 0.0], [-6.212, 10.759, 0.0], [1.032, 0.291, 45.88]], "species": ["Rh", "Hf", "Hf", "Rh", "Hf", "Rh", "Rh", "Rh", "Rh", "Hf", "Hf", "Hf", "Rh", "Rh", "Rh", "Rh", "Rh", "Rh", "Al", "Al", "Al", "Al", "Al", "Al", "Al", "Al", "N", "N", "N", "N", "N", "N", "N", "N", "Al", "Al", "Al", "Al", "Al", "Al", "Al", "Al", "N", "N", "N", "N", "N", "N", "N", "N", "Al", "Al", "Al", "Al", "Al", "Al", "Al", "Al", "N", "N", "N", "N", "N", "N", "N", "N", "Al", "Al", "Al", "Al", "Al", "Al", "Al", "Al", "N", "N", "N", "N", "N", "N", "N", "N", "Al", "Al", "Al", "Al", "Al", "Al", "Al", "Al", "N", "N", "N", "N", "N", "N", "N", "N", "Al", "Al", "Al", "Al", "Al", "Al", "Al", "Al", "N", "N", "N", "N", "N", "N", "N", "N", "Al", "Al", "Al", "Al", "Al", "Al", "Al", "Al", "N", "N", "N", "N", "N", "N", "N", "N", "Al", "Al", "Al", "Al", "Al", "Al", "Al", "Al", "N", "N", "N", "N", "N", "N", "N", "N", "Al", "Al", "Al", "Al", "Al", "Al", "Al", "Al", "N", "N", "N", "N", "N", "N", "N", "N", "Hf", "Rh", "Hf", "Hf", "Hf", "Hf", "Rh", "Rh", "Rh", "Rh", "Rh", "Hf", "Hf", "Rh", "Rh", "Rh", "Hf", "Hf", "Hf", "Rh", "Rh", "Rh", "Rh", "Rh", "Rh", "Hf", "Hf", "Hf", "Rh", "Rh", "Rh", "Hf", "Hf", "Hf", "Rh", "Rh", "Rh", "Rh", "Rh", "Rh", "Hf", "Hf", "Hf", "Rh", "Rh", "Rh", "Rh", "Rh", "Rh", "Hf", "Hf", "Hf", "Rh", "Rh", "Rh", "Hf", "Hf", "Hf", "Rh", "Rh", "Rh", "Rh", "Rh", "Rh", "Hf", "Hf", "Hf", "Rh", "Rh", "Rh", "Rh", "Rh", "Rh", "Hf", "Hf", "Hf", "Rh", "Rh", "Rh"], "cartesian_positions_angstrom": [[3.24, 1.877, -15.092], [-1.189, 4.138, -14.979], [-3.228, 7.669, -14.98], [-0.874, 9.018, -14.94], [0.927, 0.542, -15.028], [1.157, 5.503, -14.939], [-0.5, 11.706, -13.822], [3.67, 4.482, -13.819], [-3.043, 5.422, -13.6], [-2.725, 10.403, -13.38], [1.431, 3.208, -13.378], [-0.664, 6.796, -13.245], [-0.807, 4.207, -12.41], [-2.979, 7.964, -12.409], [3.55, 2.054, -12.337], [1.227, 0.714, -12.373], [-0.551, 9.27, -12.224], [1.537, 5.659, -12.221], [-3.068, 5.402, -10.524], [-3.107, 10.837, -10.316], [1.62, 2.649, -10.315], [-1.505, 2.671, -10.266], [-4.65, 8.12, -10.263], [-1.599, 8.082, -10.271], [-0.012, 5.334, -10.27], [0.005, 0.003, -10.169], [1.562, 6.302, -9.756], [0.027, 8.961, -9.755], [-1.56, 6.273, -9.705], [0.045, 3.541, -9.647], [-3.122, 9.027, -9.646], [3.111, 3.606, -9.616], [-1.533, 11.65, -9.616], [-4.655, 11.657, -9.574], [1.552, 6.284, -7.814], [0.006, 8.961, -7.813], [-1.564, 6.27, -7.804], [-3.114, 8.982, -7.755], [0.01, 3.571, -7.756], [3.098, 3.588, -7.728], [-1.555, 11.648, -7.728], [1.554, 0.897, -7.706], [0.002, 5.383, -7.207], [-1.548, 8.07, -7.207], [1.547, 8.066, -7.203], [-1.565, 2.703, -7.175], [0.005, 10.742, -7.174], [4.653, 2.686, -7.14], [1.553, 2.692, -7.134], [-3.104, 10.758, -7.133], [-4.655, 8.058, -5.273], [-3.104, 10.755, -5.25], [1.549, 8.067, -5.292], [-1.55, 8.065, -5.292], [3.098, 5.389, -5.273], [-0.002, 5.384, -5.292], [-0.003, -0.002, -5.252], [1.55, 2.694, -5.25], [-1.546, 11.651, -4.673], [1.553, 0.897, -4.669], [-0.001, 8.958, -4.684], [-3.102, 8.957, -4.681], [1.546, 6.279, -4.684], [-1.557, 6.274, -4.694], [3.105, 3.595, -4.673], [-0.006, 3.594, -4.681], [-1.553, 11.656, -2.781], [1.553, 0.897, -2.781], [0.0, 8.966, -2.781], [-3.106, 8.966, -2.781], [1.553, 6.276, -2.781], [-1.553, 6.276, -2.781], [3.106, 3.586, -2.781], [0.0, 3.586, -2.781], [-4.659, 8.069, -2.193], [-3.106, 10.759, -2.193], [1.553, 8.069, -2.193], [-1.553, 8.069, -2.193], [3.106, 5.38, -2.193], [0.0, 5.38, -2.193], [0.0, 0.0, -2.193], [1.553, 2.69, -2.193], [-4.659, 8.069, -0.294], [-3.106, 10.759, -0.294], [1.553, 8.069, -0.294], [-1.553, 8.069, -0.294], [3.106, 5.38, -0.294], [0.0, 5.38, -0.294], [0.0, 0.0, -0.294], [1.553, 2.69, -0.294], [-1.553, 11.656, 0.294], [1.553, 0.897, 0.294], [0.0, 8.966, 0.294], [-3.106, 8.966, 0.294], [1.553, 6.276, 0.294], [-1.553, 6.276, 0.294], [3.106, 3.586, 0.294], [0.0, 3.586, 0.294], [-1.553, 11.656, 2.193], [1.553, 0.897, 2.193], [0.0, 8.966, 2.193], [-3.106, 8.966, 2.193], [1.553, 6.276, 2.193], [-1.553, 6.276, 2.193], [3.106, 3.586, 2.193], [0.0, 3.586, 2.193], [-4.659, 8.069, 2.781], [-3.106, 10.759, 2.781], [1.553, 8.069, 2.781], [-1.553, 8.069, 2.781], [3.106, 5.38, 2.781], [0.0, 5.38, 2.781], [0.0, 0.0, 2.781], [1.553, 2.69, 2.781], [-4.654, 8.061, 4.678], [-3.095, 10.755, 4.671], [1.55, 8.07, 4.698], [-1.552, 8.062, 4.686], [3.096, 5.392, 4.68], [-0.006, 5.391, 4.69], [0.002, 0.008, 4.669], [1.553, 2.707, 4.669], [-1.542, 11.661, 5.25], [1.565, 0.91, 5.226], [-0.008, 8.962, 5.291], [-3.103, 8.959, 5.271], [1.545, 6.279, 5.302], [-1.558, 6.278, 5.309], [3.109, 3.599, 5.26], [-0.007, 3.595, 5.265], [1.582, 0.925, 7.095], [3.119, 3.618, 7.155], [-1.527, 11.667, 7.138], [-0.024, 3.602, 7.158], [-3.102, 8.943, 7.169], [-0.016, 8.953, 7.203], [1.538, 6.282, 7.226], [-1.569, 6.274, 7.234], [-3.094, 10.765, 7.68], [0.046, 0.033, 7.677], [1.552, 2.712, 7.704], [-1.552, 2.699, 7.787], [-0.014, 5.361, 7.816], [1.529, 8.078, 7.818], [-0.007, 10.755, 7.765], [-1.568, 8.071, 7.837], [-3.063, 10.761, 9.536], [0.141, 0.094, 9.539], [1.553, 2.753, 9.569], [0.005, 5.328, 9.741], [-0.059, 10.759, 9.668], [3.091, 5.358, 9.717], [1.504, 8.049, 9.751], [-1.607, 8.071, 9.779], [1.544, 6.253, 10.234], [-1.577, 11.761, 10.153], [3.182, 3.527, 10.161], [1.681, 0.976, 10.239], [-1.567, 6.246, 10.318], [-3.198, 9.026, 10.253], [0.008, 3.498, 10.368], [-0.053, 8.998, 10.355], [-2.982, 12.658, 11.679], [1.231, 6.578, 12.344], [0.14, 2.662, 12.441], [-3.846, 9.48, 12.27], [-1.407, 5.942, 12.414], [0.049, 8.869, 12.546], [2.671, 3.934, 13.154], [-1.608, 10.88, 12.993], [-2.253, 8.086, 13.655], [-4.117, 11.893, 13.934], [0.249, 4.649, 14.149], [-1.455, 13.089, 14.451], [2.526, 6.415, 14.677], [-3.21, 5.97, 14.886], [-4.489, 8.567, 15.168], [-0.389, 1.96, 15.372], [1.888, 3.166, 15.717], [-0.495, 6.752, 15.628], [-2.402, 10.216, 15.559], [1.766, 5.504, 16.936], [-0.271, 9.13, 16.882], [-2.328, 12.675, 16.889], [-0.501, 4.226, 16.961], [-2.567, 7.8, 16.854], [-4.609, 11.33, 16.84], [-0.606, 1.714, 18.058], [-2.713, 5.324, 17.903], [-4.775, 8.908, 17.964], [1.786, 3.082, 18.481], [-0.31, 6.71, 18.41], [-2.373, 10.285, 18.416], [-0.138, 4.428, 19.682], [-2.208, 7.987, 19.648], [-4.262, 11.551, 19.69], [2.204, 5.767, 19.662], [0.13, 9.343, 19.645], [-1.917, 12.914, 19.684], [0.051, 2.122, 20.892], [-2.024, 5.716, 20.889], [-4.079, 9.276, 20.902], [2.47, 3.519, 21.313], [0.395, 7.115, 21.309], [-1.661, 10.674, 21.31], [0.281, 4.647, 22.4], [-1.791, 8.228, 22.4], [-3.854, 11.814, 22.393], [-2.046, 3.303, 22.535], [-4.116, 6.886, 22.539], [-6.184, 10.472, 22.536], [0.142, 2.17, 23.629], [-1.93, 5.759, 23.627], [-4.001, 9.347, 23.634], [2.383, 3.464, 24.047], [0.31, 7.053, 24.042], [-1.758, 10.641, 24.048], [2.197, 5.752, 25.27], [0.128, 9.336, 25.272], [-1.937, 12.928, 25.277], [-0.131, 4.409, 25.273], [-2.199, 7.993, 25.275], [-4.268, 11.583, 25.289], [-0.573, 1.768, 26.501], [-2.639, 5.349, 26.505], [-4.708, 8.93, 26.502], [1.668, 3.063, 26.924], [-0.393, 6.647, 26.924], [-2.466, 10.223, 26.924], [1.795, 5.527, 28.022], [-0.269, 9.1, 28.024], [-2.363, 12.682, 27.99], [-0.536, 4.188, 28.138], [-2.596, 7.752, 28.138], [-4.695, 11.336, 28.153], [-0.667, 1.733, 29.247], [-2.73, 5.297, 29.244], [-4.786, 8.867, 29.248], [1.744, 3.143, 29.644], [-0.31, 6.695, 29.653], [-2.36, 10.25, 29.644]]}}], "notes_on_the_results": {"notes": ["the search could add or remove atoms at the chemical potentials given, as if from a reservoir, and the interface energy includes what that gained; had the two crystals been their only source, with pure elements left over, the same cells would give 2.40 J/m², or less if those elements reacted in turn"]}, "run_times": ["structure search with the learned potential PET-MAD (241 atoms): 1,255 s on 16 vCPUs (AMD EPYC).", "r²SCAN relaxation in our DFT code (241 atoms): 1,387 s on 16 vCPUs (AMD EPYC).", "r²SCAN single point in our DFT code (241 atoms): 4,148 s on 16 vCPUs (AMD EPYC)."]}